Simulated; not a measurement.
{"formula": "PbCd4O5", "space_group": "I4/m", "property": "refractive index and optical absorption", "method": {"name": "r²SCAN by independent particles, moved to HSE06's gap, without excitons, local fields, phonons or spin–orbit coupling", "program": "dft", "known_error": "In our tests on 54 crystals with direct gaps over 1.2 eV, it missed the refractive index measured below the gap by 3% on average, while Abbe numbers were about a quarter too high, and absorption near the edge was often only half the measured."}, "notes": ["The onsets share the error of HSE06's gap. In our tests on 31 oxides and halides of Zn, Cd, Ga, In, Ge, Sn or Sb, HSE06's gap was nearly always narrower than the measured one, by 0.55 eV on average.", "Coordinates of k are in the reciprocal axes of the conventional cell.", "The remaining notes are on the crystal's structure and ground state.", "The gap of an oxide of Zn, Cd, In or tetravalent Sn in r²SCAN is often half the real one."], "caution": "Some of these results are doubtful; see the notes after them.", "structure": {"cell": {"a": 7.555, "c": 4.882}, "sites": [["Pb", "2a", 0, 0, 0], ["Cd", "8h", 0.1976, 0.3969, 0], ["O", "2b", 0, 0, 0.5], ["O", "8h", 0.1128, 0.6842, 0]], "relaxed_in": "r²SCAN", "starting_structure": "a calculated one from the Alexandria database"}, "values": {"refractive_index_at_long_wavelengths": 2.48, "electronic_permittivity": 6.15, "refractive_index_at_589_nm": 2.75, "refractive_index_at_589_nm_by_polarisation": {"across c": 2.72, "along c": 2.82}, "birefringence_at_long_wavelengths": 0.023, "birefringence_at_589_nm": 0.105, "abbe_number": null, "onset_of_direct_absorption_at_1_per_μm_eV": 2.66, "onset_above_band_gap_eV": 1.17, "onset_of_direct_absorption_at_10_per_μm_eV": 2.67, "direct_absorption_at_589_nm_per_μm": 0, "efficiency_of_an_ideal_solar_cell_0.5_μm_thick_by_direct_absorption_percent": 4.6}, "ground_state": {"method": "r²SCAN", "program": "dft", "energy_above_hull_meV_per_atom": 76, "magnetic_order": "none"}, "notes_on_the_results": {"notes": ["Every transition is moved up by 0.52 eV, which makes the least direct gap 2.66 eV, as in HSE06. The band gap in HSE06 is 1.49 eV, and without phonons nothing is absorbed between the two.", "The transition across r²SCAN's least direct gap, at the zone-boundary point k = (0.5, 0, 0.5), is allowed: its Kane energy 2|p|²/m is 1.92 eV, as a mean over polarisations (0.46 across c and 4.8 along c).", "Up to 10 eV, the mean ε₂, smoothed by 0.1 eV, has peaks of 7.8 at 3.2 eV and 7.2 at 4.4 eV.", "The mean index rises by 0.4530 from 656 to 486 nm, for an Abbe number of 3.9, which doesn't count, since the crystal absorbs at or near those wavelengths.", "Sunlight (AM1.5G) offers 29.3 mA/cm² above the band gap of 1.49 eV, of which a film 500 nm thick on a mirror, with no reflection at its front, absorbs 4.4 by direct transitions. With only the radiative loss of a perfect absorber with that gap, a film's efficiency would be 4.6%. With so indirect a gap a real film also absorbs with a phonon's help, as silicon does, and could be far more efficient.", "Spin–orbit coupling, which is left out, narrows the least direct gap by 0.35 eV, and may move the onsets by as much. A solar cell's efficiency could be far from this one."]}, "run_times": {"this_property": ["HSE06 single point with band energies (10 atoms, 6×6×6 k-mesh, bands at 2 k-points): 42 s on 16 vCPUs (Intel Xeon).", "r²SCAN single point with independent-particle optics (10 atoms, 256 k-points, 128-point k-mesh for the optics, 93 bands, k·p interpolation between the k-points): 65 s on 4 vCPUs (Intel Xeon).", "r²SCAN single point with independent-particle optics (10 atoms, 256 k-points, 1 k-point for the optics, 15 empty bands): 26 s on 4 vCPUs (Intel Xeon).", "Together these used 17 vCPU-minutes."]}}